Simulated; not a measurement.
{"formula": "BaZnBiAs", "space_group": "I4/mmm", "property": "relaxed structure and formation energy", "method": {"name": "r²SCAN+rVV10", "program": "dft", "known_error": "On compounds with a large volume per atom in our tests, it missed measured formation enthalpies by 0.06 eV per atom and volumes by 1.7% on average. Its competing phases and elements may have used any of our builds. Put on one zero, their energies agreed within 0.13 meV per atom in nine of ten, but about one magnetic run in fifty ended in another state."}, "notes": ["A learned potential took the relaxation's first steps, and DFT finished it. No distortion of lower symmetry was looked for, except any that an order of spins or orbitals brings, so the crystal may be unstable against one.", "The values with spin–orbit coupling rest on a further run, with no atom moved. All the others leave it out.", "The hull is built from a list of measured and predicted phases of these elements, in the same method. Most of those were relaxed by a learned potential and then loosely by DFT, which in a few left the potential's cell as it was.", "Without spin–orbit coupling, which lowers free atoms of Tl, Pb, Bi and Po, the cohesive energy is too high.", "The formation energy is relative to bcc Ba, hcp Zn, rhombohedral Bi and grey As.", "Our list of phases has no other structure of this formula, so none was compared."], "structure": {"cell": {"a": 4.418, "c": 23.024}, "sites": [["Ba", "4e", 0, 0, 0.1262], ["Zn", "4d", 0, 0.5, 0.25], ["Bi", "4c", 0, 0.5, 0], ["As", "4e", 0, 0, 0.3103]], "relaxed_in": "r²SCAN+rVV10", "before_relaxation": {"source": "a calculated one, made by putting other elements into a structure from the Materials Project or the Crystallography Open Database and relaxing it with the learned potential PET-OMat", "space_group": "I4/mmm", "cell": {"a": 4.514, "c": 22.889}, "sites": [["Ba", "4e", 0, 0, 0.1277], ["Zn", "4d", 0, 0.5, 0.25], ["Bi", "4c", 0, 0.5, 0], ["As", "4e", 0, 0, 0.3108]]}}, "values": {"formation_energy_eV_per_atom": -0.794, "energy_above_hull_meV_per_atom": 41, "cohesive_energy_eV_per_atom": 3.17, "band_gap_eV": 0.0, "states_at_fermi_level_per_eV_per_atom": null, "unenhanced_sommerfeld_coefficient_mJ_per_K2_per_mol_of_atoms": null, "density_g_per_cm3": 7.19, "volume_Å3_per_atom": 28.09, "magnetic_order": "none", "formation_energy_with_spin_orbit_eV_per_atom": -0.796, "band_gap_with_spin_orbit_eV": 0.0, "states_at_fermi_level_with_spin_orbit_per_eV_per_atom": null, "dimensions_of_bonding": 3, "is_polar": false, "nearest_neighbours_Å": {"Zn–As": 2.61, "Bi–Bi": 3.12, "Ba–As": 3.45}, "neighbours": {"Ba": "4 As at 3.45 Å, 4 Zn at 3.61 Å and 4 Bi at 3.65 Å [1 more As at 4.24 Å]", "Zn": "4 As at 2.61 Å and 4 Zn at 3.12 Å [ZnAs₄ tetrahedron, angles 106 to 116°]", "Bi": "4 Bi at 3.12 Å and 4 Ba at 3.65 Å", "As": "4 Zn at 2.61 Å and 4 Ba at 3.45 Å [AsZn₄Ba₄ square antiprism]"}, "lowest_mixture_of_other_formulas": [{"formula": "BaZn2As2", "space_group": "Pnma", "share_of_atoms": 0.625, "formation_energy_eV_per_atom": -0.846, "structure_is_from": "the Materials Project"}, {"formula": "BaBi2", "space_group": "P2_1/m", "share_of_atoms": 0.375, "formation_energy_eV_per_atom": -0.817, "structure_is_by_analogy": true}], "energy_above_that_mixture_meV_per_atom": 41}, "notes_on_the_results": {"notes": ["Through its 4 As, Ba shares edges with 4 Ba and 4 Zn, and corners with 4 Ba (Ba–As–Ba 130°) and 8 Zn. Through its 4 As, Zn shares edges with 4 Ba and 4 Zn, and corners with 8 Ba and 4 Zn (Zn–As–Zn 116°). That count leaves out Bi.", "No moments survive from a start with parallel spins.", "It has no gap, as the valence and conduction bands overlap, by at least 0.47 eV.", "With spin–orbit coupling it has no gap, as the valence and conduction bands overlap by at least 0.41 eV. Without it there is none, as they overlap by at least 0.47 eV. The two overlaps come from different k-points, so a change in them needn't all be the coupling's.", "No value is given for the states at the Fermi level or the Sommerfeld coefficient, since the k-mesh may be too coarse for them."]}, "run_times": {"relaxation_and_ground_state": ["The learned potential PET-MAD, first guess at the structure, which DFT may not use (8 atoms): 10 s on 4 vCPUs (AMD EPYC).", "r²SCAN+rVV10 single point, 2 runs (8 atoms): 5 s (144 k-points, light settings) and 9 s (49 k-points, spin-polarised) on 4 vCPUs (AMD EPYC).", "r²SCAN+rVV10 single point, 2 runs (8 atoms): 5 s (144 k-points, spin-polarised, light settings) and 25 s (512 k-points) on 16 vCPUs (Intel Xeon).", "r²SCAN+rVV10 relaxation (8 atoms, 243 k-points, 6 steps): 24 s on 4 vCPUs (Intel Xeon 6975P-C).", "r²SCAN+rVV10 single point with band energies, 2 runs (8 atoms, 243 k-points): 11 s (bands at 10 k-points) and 21 s (bands at 127 k-points) on 4 vCPUs.", "r²SCAN+rVV10 single point with band energies (8 atoms, 243 k-points, bands at 313 k-points): 3 s on one H100 GPU.", "r²SCAN+rVV10 single point with band energies (8 atoms, 243 k-points, bands at 22 k-points): 4 s on 16 vCPUs (AMD EPYC).", "r²SCAN+rVV10 single point with density of states (8 atoms, 147 k-points, 1,176-point k-mesh for the density of states): 20 s on 4 vCPUs (Intel Xeon 6975P-C).", "r²SCAN+rVV10+SOC single point with density of states (8 atoms, 147 k-points, 1,176-point k-mesh for the density of states): 3 s on one H100 GPU.", "r²SCAN+rVV10+SOC single point with band energies (8 atoms, 147 k-points, bands at 10 k-points): 26 s on 4 vCPUs (Intel Xeon Platinum 8488C).", "Together these used 17 vCPU-minutes and 7 s of an H100."]}}